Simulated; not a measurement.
{"formula": "Rb2WBr5Cl", "space_group": "Fmm2", "property": "band gap", "method": {"name": "HSE06, without phonons or spin–orbit coupling", "program": "dft", "known_error": "In our one test on a magnet of a 4d or 5d metal HSE06's gap was about 2 eV wider than the measured one, and in 44 magnetic insulators of 3d metals it missed by 0.7 eV on average."}, "notes": ["Whether the gap is direct is judged in the zone of the magnetic cell, which is twice as large as the crystal's primitive cell and folds its bands.", "Spin–orbit coupling, which is left out, may change this gap.", "An atomic sphere holds only a third to three quarters of a 4d or 5d ion's spin.", "The remaining notes are on the crystal's structure and ground state.", "The magnetic orders were compared without spin–orbit coupling, which is strong on W, and can change which is lowest.", "r²SCAN+U+rVV10 can choose the wrong magnetic order, or give one to a crystal that really has none.", "With a U, an order of the d orbitals can distort a crystal far more than it really does."], "caution": "The crystal's structure or ground state is in some doubt; see the notes after the results.", "structure": {"cell": {"a": 10.269, "b": 10.808, "c": 10.133}, "sites": [["Rb", "8b", 0.25, 0.25, 0], ["W", "4a", 0, 0, 0.2483], ["Br", "4a", 0, 0, 0.4984], ["Br", "8c", 0, 0.2396, 0.2492], ["Br", "8d", 0.2472, 0, 0.2514], ["Cl", "4a", 0, 0, 0.014]], "relaxed_in": "r²SCAN+U+rVV10 (U = 3 eV on W)", "starting_structure": "a calculated one from the Alexandria database"}, "values": {"band_gap_eV": 1.19, "gap_type": "direct", "least_direct_gap_eV": 1.19, "band_gap_with_spin_orbit_eV": null, "sizes_of_the_largest_moments_within_atomic_spheres_μB": {"W": 1.21}}, "ground_state": {"method": "r²SCAN+U+rVV10", "program": "dft", "energy_above_hull_meV_per_atom": 1, "band_gap_eV": 1.46, "band_gap_with_spin_orbit_eV": 1.47, "magnetic_order": "antiferromagnetic"}, "notes_on_the_results": {"notes": ["HSE06 with spin–orbit coupling isn't set up here for magnets. The change that the coupling makes in r²SCAN+U+rVV10 would leave a gap of 1.20 eV, but what it does to this partly filled shell there needn't hold in HSE06.", "The remaining notes are on the crystal's structure and ground state.", "The crystal's relaxation began in space group I4mm with 9 atoms in the primitive cell, and didn't keep that symmetry.", "The gap in r²SCAN+U+rVV10 may be too narrow, but a U on Mo or W can also open a gap in a crystal that is really a metal."]}, "run_times": {"this_property": ["HSE06 single point with band energies (18 atoms, 16 k-points, bands at 4 k-points, spin-polarised): 3.3 min on 16 vCPUs (Intel Xeon).", "HSE06 single point with band energies (18 atoms, 16 k-points, bands at 4 k-points, spin-polarised): 71 s on 32 vCPUs (Intel Xeon).", "PBEsol+U single point, 2 runs (18 atoms, 4 k-points, spin-polarised): 16 s each on 4 vCPUs (Intel Xeon).", "PBEsol+U search for the lowest filling of the orbitals (18 atoms, 4 k-points, spin-polarised, light settings): 5.3 min on 4 vCPUs (Intel Xeon).", "Together these used 1.9 vCPU-hours."]}}